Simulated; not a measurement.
{"formula": "Sc2RhAl8", "space_group": "P4/mmm", "property": "orbital make-up of the electronic states", "method": {"name": "r²SCAN, with Löwdin's projections of the states", "program": "our DFT code", "known_error": "In our tests on 61 crystals, our DFT code and VASP agreed within 0.05 eV on a centre and 1 point on a share nine times in ten, but another choice of orbitals often changes a share by 10 to 60% of itself, and typically moves a centre by 0.1 eV, or by 0.3 for an early metal's d and 0.7 for a metal's p."}, "notes": ["Our DFT code projects the states on free atoms' orbitals, made orthogonal by Löwdin's method, and our own script averages over energy, so counts and shares are approximate.", "A shell's centre is the mean energy of the middle 80% of its filled states, over all its element's atoms, and its marks are the means around their 10% and 90% points. Its count includes its share of the bonds, so a formally empty shell has one too.", "Energies are from the Fermi level, and states are counted down to −12 eV, or −17 for Sc 3d and Al 3p. A shell may have gaps between its marks, so its centre is a mean and needn't be a level. Weight in a distant band can pull a mark far out, and the centre too.", "Densities of states are of both spins, and are converged to about 5%, except beside narrow peaks and in dips. Those at the Fermi level are averaged over about 0.1 eV, so beside a steep edge they take in its tail.", "The rest of the states lies in shells that aren't named, such as most elements' outer s, or in no orbital, as between the atoms. Most metals' empty p shells aren't projected on, so their neighbours' counts and shares take in part of that weight.", "The d shell of Sc is wide enough to take in part of the neighbours' states, so its weight in the filled states and at the Fermi level can be too high."], "structure": {"cell": {"a": 4.152, "c": 10.824}, "sites": [["Sc", "2g", 0, 0, 0.3127], ["Rh", "1a", 0, 0, 0], ["Al", "2e", 0, 0.5, 0.5], ["Al", "2h", 0.5, 0.5, 0.3091], ["Al", "4i", 0, 0.5, 0.1271]], "relaxed_in": "r²SCAN", "starting_structure": "a calculated one from the Alexandria database"}, "values": {"filled_shells": {"Sc 3d": {"electrons_per_atom": 2.2, "centre_eV": -2.13, "lower_mark_eV": -5.3, "upper_mark_eV": -0.4}, "Rh 4d": {"electrons_per_atom": 8.6, "centre_eV": -3.64, "lower_mark_eV": -5.3, "upper_mark_eV": -1.8}, "Al 3p": {"electrons_per_atom": 2.1, "centre_eV": -3.63, "lower_mark_eV": -7.5, "upper_mark_eV": -0.9}}, "states_at_the_fermi_level_per_eV_per_atom": 0.29, "mean_states_per_eV_per_atom_in_ranges_from_the_fermi_level": {"−1.5 to 0 eV": 0.36, "−0.3 to 0 eV": 0.29, "0 to 0.3 eV": 0.28, "0 to 1.5 eV": 0.39}, "shares_at_the_fermi_level_percent": {"Al 3p": 49, "Sc 3d": 31, "Rh 4d": 8, "the rest": 12}, "states_at_the_fermi_level_per_eV_per_atom_of_its_element": {"Sc 3d": 0.49, "Rh 4d": 0.26, "Al 3p": 0.19}}, "ground_state": {"method": "r²SCAN", "program": "our DFT code", "energy_above_hull_meV_per_atom": 1, "magnetic_order": "none"}, "notes_on_the_results": {"notes": ["Within 1.5 eV of the Fermi level the density of states, per eV and atom and averaged over about 0.1 eV, is highest (0.58) at +1.40 eV. Within 1.5 eV of the Fermi level it is lowest (0.27) at −0.25 eV."]}, "run_times": {"this_property": ["Our DFT code, r²SCAN single point with density of states (11 atoms, 324 k-points, 1,536-point k-mesh for the density of states): 13 s on 16 vCPUs (AMD EPYC)."]}}